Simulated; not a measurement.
{"material": "amorphous Al₀.₈Lu₀.₂O₁.₅ on 4H-SiC", "family": "amorphous insulators on GaN and silicon carbide", "design": {"channel": "4H-SiC", "host": "Al", "guest": "Lu", "share": 0.2, "nitrogen": 0}, "what": "band alignment of amorphous Al₀.₈Lu₀.₂O₁.₅ on 4H-SiC(0001)", "method": "The line-up is the mean of 10 stacks in r²SCAN, and the insulator's edges are the median of 6 vibrating cells in dielectric-dependent PBE0. All were quenched with the learned potential PET-MAD. The channel's edges are HSE06's, with spin–orbit coupling. The code is our DFT code, but for the channel's lattice and spin–orbit shift and the permittivity, which are VASP's. The interfaces are abrupt, with no interlayer. A stack has a gap if r²SCAN gives it over 0.3 eV at its one k-point. The others are averaged in, and the barriers are unsound if they are the majority. VASP is version 6.6.1, in our patched build r9 for the channel, and our patched build r10 for the permittivity. Stacks and cells of the glass are tested by their structures, with limits of our own, and those that fail are left out of the means. A stack fails if no chain of bonds leads through its insulator, if it holds a molecule of N₂, or if it partly crystallised. A cell of the glass fails for either of the last two reasons, and also counts as partly crystallised if neighbouring cations' bond-order vectors q₆ overlap by over 0.5 on average. One with a bond between two anions is also run in r²SCAN on 2×2×2 k-points, and fails unless it has a gap of at least 0.5 eV there. Any that fail several tests are counted under only one. The method's own check against measurements was made without these tests. PET-MAD gives forces in two ways, as the gradient of its energy and by a quicker direct prediction, which needn't agree with it. The glass alone was quenched with the gradient. The stacks, and the glasses in the method's own check against measurements, were quenched with the direct forces. On average, the middles of the stacks' films are 93% as dense as the glass. The optical permittivity is from r²SCAN in VASP.", "check_against_measurements": {"summary": "Barriers for holes were compared with 18 photoemission values from three groups, mostly of simple oxides on GaN. A change of insulator within one group's values was 0.63 eV off, against 1.03 eV for predicting no change, but among the metal oxides alone it was hardly better than predicting no change. Barriers for electrons failed the same check (1.6 eV off, no better than no change), and oxynitrides, the interface's own dipole and the other properties are unchecked.", "properties": {"barrier for holes": {"bar": "missed, with an error in a change of 0.63 eV, where 0.5 was allowed and predicting no change gives 1.03", "least_change_taken_as_resolved": "0.65 eV"}}, "failed": {"barrier for electrons": "an error in a change of 1.63 eV, against a bar of 0.50 and 1.60 for predicting no change"}}, "known_limit": "Against 12 measured cases on GaN and SiC, ten of this method's conduction edges were within about 0.8 eV, as often high as low. MgO's was about 3 eV too low, and that of an oxide of Al and Ti 1.5 eV too high. So a change in the barrier for electrons between insulators was no better than predicting none.", "caveats": ["By our own rule, a cell is partly crystallised if its cations' strongest Bragg peak is over half a perfect crystal's. Glassy ones have 0.15 to 0.4 of it, and some lie between.", "The hybrid's gaps of these glasses can miss those of real films by about 2 eV either way. Silica's is 9.9 eV against a measured 8.9 (Afanas'ev and Stesmans, 2000), and MgO's barriers on GaN are 2.3 eV for holes and 0.1 for electrons, against a measured 1.2 and 2.8 (Supardan and colleagues, 2019)."], "against_photoemission": "This very pair wasn't compared. In the check's Al₂O₃ on 4H-SiC, the insulator's conduction edge over the channel's valence edge is 0.82 eV below one group's measured value, and the barrier for holes is 0.71 eV above one group's measured value. This design may miss by another amount.", "percent_of_stacks_with_a_gap": 100.0, "channel_gap_ev": 3.137, "values": {"electron_barrier_ev": 1.009, "hole_barrier_ev": 2.669, "insulator_gap_ev": 6.815, "density_g_cm3": 4.456, "optical_permittivity": 2.887}, "standard_errors_of_sampling": {"electron_barrier_ev": 0.174, "hole_barrier_ev": 0.162, "insulator_gap_ev": 0.079, "density_g_cm3": 0.069, "optical_permittivity": 0.031}, "tests_of_the_structures": {"stacks": {"calculated": 10, "passed": 10}, "cells_of_the_glass": {"calculated": 6, "passed": 6}}, "definitions": "The barrier for holes is the channel's valence edge less the insulator's, and that for electrons is the insulator's conduction edge less the channel's. By our own rule, the glass's valence edge passes over one filled level for every 20 anions, which in oxides usually puts it 0.2 to 0.7 eV under the highest, and with nitrogen can put it further. Its conduction edge passes over up to as many empty levels that are spread over fewer than ten atoms.", "run_times": ["r²SCAN and HSE06 on the channel's crystal in our DFT code (8 atoms): 8 s on 16 vCPUs (Intel Xeon).", "melt and quench of the insulator on the channel with PET-MAD, 10 runs (290 atoms): 1,516 to 2,910 s each on 16 vCPUs (AMD EPYC).", "r²SCAN relaxation of the stack in our DFT code, 10 runs (386 atoms): 184 to 541 s each on 16 vCPUs (Intel Xeon).", "melt, quench and vibrations of the glass with PET-MAD, on its energy's gradient, 6 runs (115 atoms): 3,887 to 4,027 s each on 4 vCPUs (AMD EPYC).", "r²SCAN relaxation of the glass in our DFT code, 6 runs (115 atoms): 118 to 233 s each on 16 vCPUs (AMD EPYC, Intel Xeon).", "levels of the glass in our DFT code, once with HSE06 and twice with dielectric-dependent PBE0, 6 runs (115 atoms): 235 to 729 s each on 16 vCPUs (AMD EPYC, Intel Xeon)."]}